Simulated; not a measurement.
{"material": "Ru(0001) on TiO₂(001) (anatase structure)", "family": "metal films on oxides and halides", "design": {"metal": "Ru(0001)", "substrate": "anatase(001)"}, "interface": "Ru(0001) on TiO₂(001) (anatase structure)", "metal_structure": "hcp", "model": "A clean film on a clean face, at 0 K. It is strained to a common cell with at least six of its atoms to a layer, and never to a smaller one or a multiple of that, even where the two lattices match, so it usually meets the face at many different sites. The work of adhesion is the work to part them, or twice the metal's surface energy if that is less. The contact angle follows from it by the Young–Dupré equation.", "method": "r²SCAN+rVV10 with PAW at 450 eV, in the DFT code. The learned potential PET-MAD searched for the face's reconstruction and the film's placing, and DFT relaxed the lowest that it found, with the ceramic's lower half held and the film's outer layers rigid. There is no dipole correction. Each material's crystal and surface energy, and an insulator's band edges, were calculated once beforehand, and aren't among this design's timed runs.", "check_against_measurements": {"summary": "The work of adhesion was compared with published wetting, mostly read at second hand (Harding 1970, Ogino 1973, Li 1992, Gladkikh 2015, and others). Nearly all is of liquid drops, whose works were divided by 0.78, the median ratio of the liquids' measured tensions to the calculated surface energies. On 46 pairs, changes were 0.73 J/m² off, against 0.84 for predicting none, but changes of substrate alone were no better than predicting none, and Fe, Co and Ni on silica came out about 1 J/m² too low. So the least change is supported only for a change of metal. A single contact angle, fitted to all pairs, does better, at 0.60. Pairs that reacted in the laboratory were left out, though some are allowed here, such as Ti on MgO. The angle was not scored, and the height and the barrier are unchecked. Three pairs that were found later, on Y₂O₃ and BaTiO₃, were missed by 0.4 to 0.6 J/m², and leave those figures nearly as they are. Only 16 of the listed crystals were compared, so the rest are unchecked, as are films of Sb, Bi and compounds.", "properties": {"work of adhesion": {"bar": "missed, with an error in a change of 0.73 J/m² where at most 0.45 was allowed, and 73% of signs right where 80% were needed", "least_change_taken_as_resolved": "0.8 J/m²"}}, "failed": {"a work of adhesion's change between two substrates": "an error in a change of 0.68 J/m², against a bar of 0.45 and 0.60 for predicting no change"}}, "known_limit": "The work to part is the strained film's, while the metal's surface energy is the unstrained one. The contact angle, the cap on the work of adhesion and any interface energy therefore mix the two, and may be biased where the strain changes the film's area by over 5%, as it does in this cell. The size of that bias wasn't calculated.", "warnings": ["A barrier below about 1 eV may be no barrier at all, since r²SCAN's Fermi level stops near its own conduction edge, which lies up to 0.8 eV below HSE06's.", "There is no Hubbard U, and no spin unless the metal is a magnet, so electrons that pass to the oxide's cations are poorly described."], "work_of_adhesion_J_per_m2": 1.54, "work_to_part_J_per_m2": 1.54, "work_to_part_before_sides_relax_J_per_m2": 1.98, "work_to_part_by_PET_MAD_J_per_m2": 1.06, "given_back_as_sides_relax_J_per_m2": {"film": 0.08, "ceramic": 0.36}, "contact_angle_degrees": 122, "metal_surface_energy_J_per_m2": 3.24, "ceramic_surface_energy_mean_of_both_faces_J_per_m2": 1.35, "first_layer_above_highest_ceramic_atom_angstrom": 1.64, "first_layer_to_nearest_ceramic_atom": {"Ru–O": {"least_angstrom": 2.1, "mean_angstrom": 2.45, "film_atoms": 12, "film_atoms_near_the_least": 8, "near_means_within_angstrom": 0.35}, "Ru–Ti": {"least_angstrom": 2.61, "mean_angstrom": 2.98, "film_atoms": 12, "film_atoms_near_the_least": 7, "near_means_within_angstrom": 0.35}}, "in_the_top_angstrom_of_a_cell_of_the_bare_face": "2 O and 1 Ti", "area_angstrom2": 71.3, "film_principal_strains": [-0.0096, -0.047], "angle_as_laid_between_film_shortest_in_plane_bond_and_face_shortest_repeat_degrees": 14.0, "k_mesh": [5, 2, 1], "electron_barrier_with_HSE06_edges_eV": 0.42, "ceramic_HSE06_gap_on_its_mesh_eV": 3.67, "barrier_range_over_the_middle_atoms_eV": 0.31, "barrier_definition": "The bulk's HSE06 conduction edge, lined up on the electrostatic potential at the slab's middle atoms, less the slab's r²SCAN+rVV10 Fermi level. The range is the span of those atoms' line-ups. That span is between single sites of a thin, relaxed slab, and isn't the mean's error. In 173 test designs the innermost atoms alone moved the mean by at most about 0.25 eV.", "bulk_HSE06_and_r2SCAN_edges_seconds_on_16_CPUs": 140, "structure_relaxed_by_PET_MAD": {"cell_angstrom": [[3.776, 3.776, 0.0], [-7.551, 11.327, 0.0], [0.0, 0.0, 27.653]], "elements": ["O", "O", "O", "O", "O", "Ti", "Ti", "Ti", "Ti", "Ti", "O", "O", "O", "O", "O", "O", "O", "O", "O", "O", "Ti", "Ti", "Ti", "Ti", "Ti", "O", "O", "O", "O", "O", "O", "O", "O", "O", "O", "Ti", "Ti", "Ti", "Ti", "Ti", "O", "O", "O", "O", "O", "O", "O", "O", "O", "O", "Ti", "Ti", "Ti", "Ti", "Ti", "O", "O", "O", "O", "O", "Ru", "Ru", "Ru", "Ru", "Ru", "Ru", "Ru", "Ru", "Ru", "Ru", "Ru", "Ru", "Ru", "Ru", "Ru", "Ru", "Ru", "Ru", "Ru", "Ru", "Ru", "Ru", "Ru", "Ru", "Ru", "Ru", "Ru", "Ru", "Ru", "Ru", "Ru", "Ru", "Ru", "Ru", "Ru", "Ru", "Ru", "Ru", "Ru", "Ru", "Ru", "Ru", "Ru", "Ru", "Ru", "Ru", "Ru", "Ru"], "positions_angstrom": [[-3.775, 9.238, 5.5], [-3.775, 13.013, 5.5], [0.001, 1.686, 5.5], [0.001, 5.462, 5.5], [0.001, 9.238, 5.5], [-3.775, 7.588, 6.056], [-3.775, 11.364, 6.056], [0.001, 0.037, 6.056], [0.001, 3.813, 6.056], [0.001, 7.588, 6.056], [-1.887, 7.357, 6.418], [-1.887, 11.133, 6.418], [-5.663, 11.133, 6.418], [1.888, 3.582, 6.418], [-1.887, 3.582, 6.418], [-3.775, 7.643, 7.98], [-3.775, 11.419, 7.98], [0.0, 0.092, 7.98], [0.0, 3.867, 7.98], [0.0, 7.643, 7.98], [-1.887, 7.518, 8.373], [-1.887, 11.294, 8.373], [-5.662, 11.294, 8.373], [1.889, 3.743, 8.373], [-1.887, 3.743, 8.373], [-1.888, 9.439, 8.784], [-5.664, 9.439, 8.784], [1.888, 1.888, 8.784], [1.888, 5.664, 8.784], [-1.888, 5.664, 8.784], [-1.938, 7.551, 10.362], [-1.903, 11.318, 10.386], [-5.71, 11.315, 10.374], [1.871, 3.762, 10.372], [-1.869, 3.779, 10.386], [-1.932, 9.425, 10.75], [-5.685, 9.43, 10.772], [-5.706, 13.189, 10.753], [1.904, 5.633, 10.737], [-1.886, 5.656, 10.741], [-3.798, 9.463, 11.213], [-3.814, 13.203, 11.202], [-0.026, 1.916, 11.179], [0.02, 5.724, 11.174], [-3.796, 5.627, 11.156], [-1.91, 9.335, 12.776], [-5.687, 9.415, 12.738], [-5.736, 13.092, 12.741], [1.894, 5.462, 12.766], [-1.866, 5.828, 12.699], [-3.793, 9.301, 13.217], [-3.832, 13.099, 13.16], [-0.055, 2.044, 13.204], [0.001, 5.735, 13.126], [-3.767, 5.617, 13.094], [-3.827, 7.463, 13.613], [-3.77, 11.336, 13.862], [-3.919, 14.766, 14.067], [-0.196, 3.812, 13.504], [0.261, 7.592, 13.61], [1.296, 15.035, 15.734], [-0.556, 13.148, 15.854], [1.967, 12.539, 15.743], [0.086, 10.682, 15.64], [2.577, 10.014, 15.754], [5.149, 9.364, 15.75], [0.664, 8.055, 15.647], [3.268, 7.52, 15.621], [5.779, 6.849, 15.731], [3.872, 4.952, 15.704], [-1.129, 15.643, 15.719], [-3.015, 13.817, 15.768], [-0.094, 14.609, 17.867], [-2.0, 12.696, 17.876], [0.541, 12.067, 17.872], [2.433, 13.986, 17.796], [1.133, 9.55, 17.789], [3.672, 8.935, 17.815], [3.059, 11.46, 17.83], [1.803, 7.071, 17.788], [4.29, 6.429, 17.751], [6.197, 8.305, 17.87], [-2.598, 15.25, 17.879], [-0.734, 17.122, 17.827], [1.356, 15.034, 20.026], [-0.532, 13.146, 20.026], [1.986, 12.516, 20.026], [0.098, 10.629, 20.026], [2.615, 9.999, 20.026], [5.132, 9.37, 20.026], [0.727, 8.112, 20.026], [3.244, 7.482, 20.026], [5.761, 6.853, 20.026], [3.873, 4.965, 20.026], [-1.161, 15.663, 20.026], [-3.049, 13.775, 20.026], [-0.112, 14.614, 22.153], [-2.0, 12.726, 22.153], [0.517, 12.097, 22.153], [2.405, 13.985, 22.153], [1.146, 9.58, 22.153], [3.664, 8.951, 22.153], [3.034, 11.468, 22.153], [1.776, 7.063, 22.153], [4.293, 6.433, 22.153], [6.181, 8.321, 22.153], [-2.629, 15.243, 22.153], [-0.741, 17.131, 22.153]]}, "structure_relaxed_by_DFT": {"cell_angstrom": [[3.776, 3.776, 0.0], [-7.551, 11.327, 0.0], [0.0, 0.0, 27.653]], "elements": ["O", "O", "O", "O", "O", "Ti", "Ti", "Ti", "Ti", "Ti", "O", "O", "O", "O", "O", "O", "O", "O", "O", "O", "Ti", "Ti", "Ti", "Ti", "Ti", "O", "O", "O", "O", "O", "O", "O", "O", "O", "O", "Ti", "Ti", "Ti", "Ti", "Ti", "O", "O", "O", "O", "O", "O", "O", "O", "O", "O", "Ti", "Ti", "Ti", "Ti", "Ti", "O", "O", "O", "O", "O", "Ru", "Ru", "Ru", "Ru", "Ru", "Ru", "Ru", "Ru", "Ru", "Ru", "Ru", "Ru", "Ru", "Ru", "Ru", "Ru", "Ru", "Ru", "Ru", "Ru", "Ru", "Ru", "Ru", "Ru", "Ru", "Ru", "Ru", "Ru", "Ru", "Ru", "Ru", "Ru", "Ru", "Ru", "Ru", "Ru", "Ru", "Ru", "Ru", "Ru", "Ru", "Ru", "Ru", "Ru", "Ru", "Ru", "Ru", "Ru"], "positions_angstrom": [[-3.775, 9.238, 5.5], [-3.775, 13.013, 5.5], [0.001, 1.686, 5.5], [0.001, 5.462, 5.5], [0.001, 9.238, 5.5], [-3.775, 7.588, 6.056], [-3.775, 11.364, 6.056], [0.001, 0.037, 6.056], [0.001, 3.813, 6.056], [0.001, 7.588, 6.056], [-1.887, 7.357, 6.418], [-1.887, 11.133, 6.418], [-5.663, 11.133, 6.418], [1.888, 3.582, 6.418], [-1.887, 3.582, 6.418], [-3.775, 7.643, 7.98], [-3.775, 11.419, 7.98], [0.0, 0.092, 7.98], [0.0, 3.867, 7.98], [0.0, 7.643, 7.98], [-1.887, 7.518, 8.373], [-1.887, 11.294, 8.373], [-5.662, 11.294, 8.373], [1.889, 3.743, 8.373], [-1.887, 3.743, 8.373], [-1.888, 9.439, 8.784], [-5.664, 9.439, 8.784], [1.888, 1.888, 8.784], [1.888, 5.664, 8.784], [-1.888, 5.664, 8.784], [-1.924, 7.551, 10.349], [-1.9, 11.318, 10.374], [-5.701, 11.316, 10.363], [1.876, 3.762, 10.363], [-1.86, 3.777, 10.376], [-1.945, 9.426, 10.767], [-5.672, 9.43, 10.78], [-5.71, 13.193, 10.769], [1.913, 5.637, 10.759], [-1.869, 5.659, 10.755], [-3.796, 9.453, 11.182], [-3.81, 13.192, 11.205], [-0.018, 1.897, 11.174], [0.019, 5.718, 11.16], [-3.79, 5.635, 11.153], [-1.913, 9.368, 12.775], [-5.685, 9.447, 12.737], [-5.725, 13.136, 12.752], [1.894, 5.518, 12.763], [-1.864, 5.853, 12.704], [-3.807, 9.359, 13.24], [-3.824, 13.122, 13.148], [-0.043, 2.087, 13.226], [0.009, 5.785, 13.124], [-3.771, 5.67, 13.066], [-3.822, 7.486, 13.63], [-3.767, 11.348, 13.834], [-3.875, 14.787, 14.062], [-0.172, 3.856, 13.51], [0.224, 7.632, 13.606], [1.312, 15.014, 15.717], [-0.546, 13.135, 15.823], [1.967, 12.509, 15.734], [0.083, 10.662, 15.64], [2.592, 9.994, 15.743], [5.145, 9.358, 15.736], [0.689, 8.058, 15.638], [3.273, 7.501, 15.625], [5.8, 6.846, 15.712], [3.873, 4.934, 15.662], [-1.129, 15.626, 15.678], [-3.022, 13.794, 15.78], [-0.098, 14.585, 17.835], [-1.978, 12.685, 17.872], [0.55, 12.073, 17.848], [2.428, 13.949, 17.79], [1.161, 9.548, 17.796], [3.684, 8.934, 17.803], [3.053, 11.433, 17.808], [1.802, 7.039, 17.776], [4.304, 6.406, 17.746], [6.201, 8.298, 17.845], [-2.603, 15.231, 17.864], [-0.737, 17.102, 17.812], [1.369, 15.025, 19.978], [-0.519, 13.137, 19.978], [1.998, 12.508, 19.978], [0.11, 10.62, 19.978], [2.628, 9.99, 19.978], [5.145, 9.361, 19.978], [0.74, 8.103, 19.978], [3.257, 7.473, 19.978], [5.774, 6.844, 19.978], [3.886, 4.956, 19.978], [-1.148, 15.654, 19.978], [-3.036, 13.766, 19.978], [-0.099, 14.605, 22.106], [-1.987, 12.717, 22.106], [0.53, 12.088, 22.106], [2.418, 13.976, 22.106], [1.159, 9.571, 22.106], [3.676, 8.942, 22.106], [3.047, 11.459, 22.106], [1.789, 7.054, 22.106], [4.306, 6.424, 22.106], [6.194, 8.312, 22.106], [-2.616, 15.234, 22.106], [-0.728, 17.122, 22.106]]}, "notes_on_the_results": {"warnings": ["The ceramic's top, from which the height is taken, is at its highest O, and 0.41 Å above the bare face's. Of the atoms in its outer 1 Å, 2 of 10 O have risen by 0.18 to 0.41 Å, 2 of 5 Ti have risen by 0.13 to 0.15 Å and 1 of 10 O has sunk by 0.13 Å. The rest have kept their heights within 0.1 Å."]}, "run_times": ["search of a film's placings with PET-MAD (108 atoms): 65 s on 16 vCPUs (Intel Xeon).", "r²SCAN+rVV10 relaxation of a slab, 5 runs (48 to 108 atoms): 35 to 522 s each on 16 vCPUs (Intel Xeon).", "r²SCAN+rVV10 levels of a slab (108 atoms): 66 s on 16 vCPUs (AMD EPYC)."]}